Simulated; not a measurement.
{"formula": "CaMn2PN", "space_group": "Cmcm", "property": "effective masses", "method": {"name": "r²SCAN without spin–orbit coupling or phonons, as the bare bands' conductivity masses, averaged over each edge's carriers at 300 K", "program": "The DFT code and BoltzTraP2 26.3.1", "known_error": "We have no test on magnets, whose masses depend strongly on the functional."}, "notes": ["A carrier's mass is the harmonic mean over directions.", "The distance to the next band is the least at one k-point, among the states within 0.1 eV of the edge.", "The moments are held in their order, which a real crystal may have lost at 300 K. Another order, even of nearly the same energy, can halve or double a heavy mass.", "Coordinates of k are in the reciprocal axes of the conventional cell.", "The remaining notes are on the crystal's structure and ground state.", "r²SCAN can choose the wrong magnetic order, or give one to a crystal that really has none."], "caution": "Some of these results are doubtful; see the notes after them.", "structure": {"cell": {"a": 3.675, "b": 11.211, "c": 7.044}, "sites": [["Ca", "4c", 0, 0.4636, 0.25], ["Mn", "8f", 0, 0.1632, 0.0525], ["P", "4c", 0, 0.7344, 0.25], ["N", "4a", 0, 0, 0]], "relaxed_in": "r²SCAN", "starting_structure": "a calculated one, made by putting other elements into a structure from the Materials Project or the Crystallography Open Database and relaxing it with the learned potential PET-OMat"}, "values": {"electron_mass_mₑ": 1.1, "electron_masses_by_direction_mₑ": {"along c": 0.59, "along a": 1.2, "along b": 9.8}, "electron_density_of_states_mass_mₑ": 2.3, "effective_density_of_conduction_states_at_300_K_per_cm3": 8.6e+19, "conduction_bottom_at": "near k = (0, 0.28, 0)", "distance_to_the_next_conduction_band_of_its_spin_eV": 0.14, "hole_mass_mₑ": 0.73, "hole_masses_by_direction_mₑ": {"along c": 0.31, "along a": 1.3, "along b": 16}, "hole_density_of_states_mass_mₑ": 2.0, "effective_density_of_valence_states_at_300_K_per_cm3": 6.9e+19, "valence_top_at": "near k = (0, 0.48, 0)", "distance_to_the_next_valence_band_of_its_spin_eV": 0.31}, "ground_state": {"method": "r²SCAN", "program": "dft", "energy_above_hull_meV_per_atom": 0, "magnetic_order": "antiferromagnetic"}, "notes_on_the_results": {"notes": ["HSE06 puts the conduction bottom near k = (0.33, 0, 0), so the electrons' masses may differ from these.", "HSE06 puts the valence top at Γ, so the holes' masses may differ from these.", "The gap of these bands, 0.29 eV, is well under HSE06's, 1.21, but HSE06 can overstate the gaps of such compounds, so either may be the nearer.", "The real crystal may be a metal, without these band edges.", "The remaining notes are on the crystal's structure and ground state.", "Calculated moments can open a gap as narrow as this crystal's in one that is really a metal, as r²SCAN's do in TaSe₂, though a real gap may also be wider."]}, "run_times": {"this_property": ["r²SCAN single point with band energies, 6 runs (10 atoms, 300 k-points, spin-polarised): from 16 s (bands at 81 k-points) to 41 s (bands at 320 k-points) on 16 vCPUs (AMD EPYC), summing to 2.6 min.", "r²SCAN single point with band energies (10 atoms, 300 k-points, bands at 2 k-points, spin-polarised): 31 s on 4 vCPUs (AMD EPYC).", "BoltzTraP2, band interpolation and Boltzmann transport (10 atoms, 8 bands, 675 irreducible k-points): 41 s on 4 vCPUs (AMD EPYC).", "Together these used 46 vCPU-minutes."]}}